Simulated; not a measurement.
{"material": "amorphous Ge₄₆S₄₉Te₅", "nominal_atomic_percent": {"Ge": 46.0, "S": 49.0, "Te": 5.0}, "how_its_cells_were_made": "A learned potential (a NEP) cooled 6 melts of about 100 atoms (starting temperature 1200 K) at 0.7 K/ps, under 0.3 GPa, and another, PET-MAD, annealed them. VASP, in r²SCAN+rVV10 without spin, then relaxed each glass's atoms and volume at 0 K. The melts were cooled under a load, which was chosen to bring six trial glasses near their measured densities. So fast a quench leaves more disorder than a real glass has, and the composition may really crystallise or unmix.", "cell": "Number 4 of 6. One cell's values scatter about the glass's.", "atoms_in_the_cell": {"Ge": 46, "S": 49, "Te": 5}, "structure": {"method": "A learned potential's quench, last relaxed in r²SCAN+rVV10 by our DFT code.", "cubic_cell_side_angstrom": 13.594, "positions_angstrom": {"Ge": [[0.27, 0.03, 2.87], [4.21, 10.31, 11.35], [10.53, 11.75, 10.67], [4.3, 7.32, 10.15], [10.76, 9.31, 1.47], [11.68, 12.78, 0.13], [0.85, 12.4, 11.21], [0.63, 2.83, 5.13], [9.61, 10.22, 7.26], [12.09, 0.41, 8.91], [10.26, 10.88, 12.98], [1.89, 8.8, 7.85], [7.35, 0.65, 0.71], [5.48, 4.05, 10.38], [11.46, 5.48, 2.85], [4.84, 6.03, 0.16], [1.94, 3.16, 13.21], [4.33, 2.42, 1.51], [4.0, 8.07, 3.88], [0.33, 8.17, 2.9], [7.47, 4.87, 5.24], [6.61, 3.26, 12.66], [0.85, 5.29, 6.74], [10.8, 1.22, 4.9], [4.99, 2.45, 4.87], [5.85, 5.56, 8.25], [4.1, 1.4, 8.13], [12.56, 6.91, 6.66], [10.49, 3.46, 6.11], [12.73, 8.43, 10.18], [3.99, 6.06, 6.61], [10.87, 6.96, 12.84], [8.26, 13.53, 8.8], [4.11, 9.58, 1.05], [0.48, 6.12, 13.3], [11.11, 5.69, 9.58], [7.42, 10.84, 1.33], [2.36, 5.34, 4.66], [12.14, 1.52, 13.0], [2.4, 13.15, 5.67], [1.13, 10.94, 3.26], [10.53, 3.31, 12.16], [9.59, 13.33, 3.19], [5.96, 13.46, 7.24], [3.05, 11.52, 8.34], [6.85, 8.27, 6.46]], "S": [[0.1, 11.83, 13.28], [12.29, 4.24, 4.72], [2.3, 6.26, 8.25], [6.64, 1.08, 5.41], [5.62, 8.65, 11.59], [9.46, 1.02, 1.22], [9.09, 3.86, 4.2], [11.81, 12.55, 2.42], [6.21, 8.98, 1.5], [6.55, 2.54, 1.7], [5.58, 4.49, 4.11], [13.09, 8.87, 7.73], [7.54, 10.35, 6.22], [3.39, 1.36, 13.44], [3.64, 2.97, 6.56], [4.4, 11.93, 6.39], [8.69, 4.21, 12.98], [6.96, 1.02, 12.16], [11.81, 4.96, 13.18], [3.03, 7.68, 0.65], [3.94, 5.44, 11.56], [13.23, 6.09, 10.01], [10.35, 0.41, 10.58], [7.76, 7.07, 4.81], [10.54, 3.56, 9.88], [4.75, 11.89, 9.92], [3.85, 11.32, 13.29], [3.73, 2.58, 9.97], [1.8, 7.71, 4.72], [7.38, 4.14, 7.32], [12.79, 8.11, 13.05], [10.54, 6.37, 7.52], [9.96, 7.22, 10.8], [9.06, 10.33, 2.69], [3.6, 1.5, 3.38], [0.2, 3.27, 7.43], [2.14, 0.14, 8.11], [12.56, 11.68, 9.64], [8.05, 11.35, 12.85], [8.69, 11.19, 9.39], [3.39, 4.45, 1.35], [3.52, 10.37, 3.1], [4.58, 8.4, 6.26], [0.22, 5.9, 2.14], [9.4, 7.54, 0.74], [6.32, 12.68, 1.96], [1.19, 11.14, 5.54], [7.15, 7.47, 8.48], [13.07, 0.7, 5.02]], "Te": [[2.03, 8.86, 10.74], [11.62, 7.95, 4.4], [10.14, 13.0, 6.85], [13.47, 2.49, 1.55], [0.34, 1.54, 11.1]]}}, "density": {"method": "The volume that VASP's r²SCAN+rVV10 gave after the learned potential's quench.", "known_error": "It was about 4% under the measured density in 32 chalcogenide glasses and films.", "g_per_cm3": 3.67}, "thermal_conductivity": {"method": "Calculated by the harmonic theory of Allen and Feldman, in r²SCAN+rVV10 without spin, by our plane-wave PAW DFT code. That relaxed the cell's atoms again at its volume, to 0.003 eV/Å, and found its force constants by perturbation theory, at 300 eV and Γ. They were interpolated to 4×4×4 wavevectors. The long-ranged forces of the Born charges are left out in this cell, and the levels there are smeared by 0.05 eV. A mode's diffusivity sums its couplings to the others by the heat flux, and we gave that sum's delta function a Gaussian's standard deviation of 0.53 meV, which is four spacings of the lower half of the modes. The modes have Bose–Einstein statistics, and the structure is frozen at every temperature. Anharmonicity, the long free paths of sound waves, any electrons' heat and a film's interfaces are left out.", "known_error": "It usually reads low, and it failed its check on changes. For about 35 chalcogenide glasses and films at room temperature, it gave a median of about 0.75 of the measured value, and 0.6 to 1.15 for eight in ten. Most bulk selenides read about 0.7, as did Ge₂Sb₂Te₅, the best-measured film, while one laboratory's films and two Te-rich glasses mostly read high. It followed the changes among bulk Ge–Ga–Se glasses, but among like tellurides it did worse than assuming none. Other temperatures are unchecked, and many such glasses soften or crystallise below 600 K.", "at_300_k_w_per_m_k": 0.217, "along_x_y_and_z_at_300_k_w_per_m_k": [0.193, 0.228, 0.23], "by_temperature_w_per_m_k": {"100 K": 0.182, "150 K": 0.201, "200 K": 0.21, "250 K": 0.214, "300 K": 0.217, "400 K": 0.22, "500 K": 0.221, "600 K": 0.222}, "notes_on_the_results": {"cautions": ["Its response to a field was very uneven, or off by over 10% by the program's estimate, so it was run again without the field."]}}, "run_times": ["r²SCAN+rVV10 relaxation, perturbation theory with a field and Allen–Feldman sums in our DFT code (100 atoms): 576 s on 16 vCPUs (AMD EPYC).", "r²SCAN+rVV10 relaxation, perturbation theory and Allen–Feldman sums in our DFT code (100 atoms): 514 s on 16 vCPUs (AMD EPYC)."]}